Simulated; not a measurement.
{"formula": "ZrTi3Pd2", "space_group": "P4mm", "property": "orbital make-up of the electronic states", "method": {"name": "r²SCAN, with Löwdin's projections of the states", "program": "our DFT code", "known_error": "In our tests on 61 crystals, our DFT code and VASP agreed within 0.05 eV on a centre and 1 point on a share nine times in ten, but another choice of orbitals often changes a share by 10 to 60% of itself, and typically moves a centre by 0.1 eV, or by 0.3 for an early metal's d and 0.7 for a metal's p."}, "notes": ["Our DFT code projects the states on free atoms' orbitals, made orthogonal by Löwdin's method, and our own script averages over energy, so counts and shares are approximate.", "A shell's centre is the mean energy of the middle 80% of its filled states, over all its element's atoms, and its marks are the means around their 10% and 90% points. Its count includes its share of the bonds, so a formally empty shell has one too.", "Energies are from the Fermi level, and states are counted down to −12 eV, or −17 for Zr 4d and Ti 3d. A shell may have gaps between its marks, so its centre is a mean and needn't be a level. Weight in a distant band can pull a mark far out, and the centre too.", "Densities of states are of both spins, and are converged to about 5%, except beside narrow peaks and in dips. Those at the Fermi level are averaged over about 0.1 eV, so beside a steep edge they take in its tail.", "The rest of the states lies in shells that aren't named, such as most elements' outer s, or in no orbital, as between the atoms. Most metals' empty p shells aren't projected on, so their neighbours' counts and shares take in part of that weight."], "structure": {"cell": {"a": 3.12, "c": 10.466}, "sites": [["Zr", "1a", 0, 0, 0], ["Ti", "1a", 0, 0, 0.339], ["Ti", "1b", 0.5, 0.5, 0.5028], ["Ti", "1b", 0.5, 0.5, 0.8104], ["Pd", "1a", 0, 0, 0.6577], ["Pd", "1b", 0.5, 0.5, 0.1927]], "relaxed_in": "r²SCAN", "starting_structure": "a calculated one from the Open Quantum Materials Database"}, "values": {"filled_shells": {"Zr 4d": {"electrons_per_atom": 3.2, "centre_eV": -1.55, "lower_mark_eV": -4.1, "upper_mark_eV": -0.4}, "Ti 3d": {"electrons_per_atom": 2.8, "centre_eV": -1.5, "lower_mark_eV": -4.2, "upper_mark_eV": -0.3}, "Pd 4d": {"electrons_per_atom": 9.2, "centre_eV": -3.9, "lower_mark_eV": -4.8, "upper_mark_eV": -2.3}}, "states_at_the_fermi_level_per_eV_per_atom": 0.73, "mean_states_per_eV_per_atom_in_ranges_from_the_fermi_level": {"−1.5 to 0 eV": 1.1, "−0.3 to 0 eV": 0.78, "0 to 0.3 eV": 0.65, "0 to 1.5 eV": 1.25}, "shares_at_the_fermi_level_percent": {"Ti 3d": 54, "Zr 4d": 16, "Pd 4d": 13, "the rest": 18}, "states_at_the_fermi_level_per_eV_per_atom_of_its_element": {"Zr 4d": 0.69, "Ti 3d": 0.78, "Pd 4d": 0.28}}, "ground_state": {"method": "r²SCAN", "program": "our DFT code", "energy_above_hull_meV_per_atom": 14, "magnetic_order": "none"}, "notes_on_the_results": {"notes": ["Within 1.5 eV of the Fermi level the density of states, per eV and atom and averaged over about 0.1 eV, is highest (2.13) at −0.85 eV. It stays above half of that from −1.03 to −0.58 eV. Within 1.5 eV of the Fermi level it is lowest (0.55) at +0.40 eV."]}, "run_times": {"this_property": ["Our DFT code, r²SCAN single point with density of states (6 atoms, 484 k-points, 3,087-point k-mesh for the density of states): 52 s on 4 vCPUs (AMD EPYC)."]}}